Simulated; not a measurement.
{"formula": "Sr2ScGaO5", "space_group": "Ima2", "property": "orbital make-up of the electronic states", "method": {"name": "r²SCAN, with Löwdin's projections of the states", "program": "our DFT code", "known_error": "In our tests on 61 crystals, our DFT code and VASP agreed within 0.05 eV on a centre and 1 point on a share nine times in ten, but another choice of orbitals often changes a share by 10 to 60% of itself, and typically moves a centre by 0.1 eV, or by 0.3 for an early metal's d and 0.7 for a metal's p."}, "notes": ["Our DFT code projects the states on free atoms' orbitals, made orthogonal by Löwdin's method, and our own script averages over energy, so counts and shares are approximate.", "A shell's centre is the mean energy of the middle 80% of its filled states, over all its element's atoms, and its marks are the means around their 10% and 90% points. Its count includes its share of the bonds, so a formally empty shell has one too.", "What a shell has below the lowest energy that is counted, as in the 2s bands of N, O and F, is left out, so its count can be short.", "Energies are from the valence-band top, and states are counted down to −12 eV, or −17 for Ga 4s. A shell may have gaps between its marks, so its centre is a mean and needn't be a level. Weight in a distant band can pull a mark far out, and the centre too.", "The shares of the highest filled and the lowest empty state are means over any states that are degenerate with them. Those within 0.3 eV can differ, since a flatter band nearby can outweigh that state.", "The empty d shell of Sr is projected on for the shares, and not for the counts.", "The d shells of Sr and Sc are wide enough to take in part of the neighbours' states, so their weight in the filled states can be too high.", "The remaining notes are on the crystal's structure and ground state.", "The gap in r²SCAN is typically 20 to 30% too narrow, by our tests."], "caution": "Some of these results are doubtful; see the notes after them.", "values": {"filled_shells": {"Sc 3d": {"electrons_per_atom": 1.2, "centre_eV": -2.27, "lower_mark_eV": -3.2, "upper_mark_eV": -1.2}, "Ga 4s": {"electrons_per_atom": 0.5, "centre_eV": -5.74, "lower_mark_eV": -7.4, "upper_mark_eV": -4.2}, "Ga 4p": {"electrons_per_atom": 0.8, "centre_eV": -3.36, "lower_mark_eV": -4.5, "upper_mark_eV": -2.1}, "O 2p": {"electrons_per_atom": 5.1, "centre_eV": -1.9, "lower_mark_eV": -3.8, "upper_mark_eV": -0.7}}, "shares_within_0.3_eV_of_the_valence_band_top_percent": {"O 2p": 95, "Sr 4d": 2, "Sc 3d": 1, "the rest": 2}, "shares_within_0.3_eV_of_the_conduction_band_bottom_percent": {"Ga 4s": 17, "O 2p": 11, "Sc 3d": 7, "Sr 4d": 4, "Ga 4p": 1, "the rest": 60}, "shares_of_the_highest_filled_state_percent": {"O 2p": 97, "Sr 4d": 1, "the rest": 2}, "shares_of_the_lowest_empty_state_percent": {"Ga 4s": 16, "O 2p": 8, "Sc 3d": 7, "Sr 4d": 3, "the rest": 65}}, "structure": {"cell": {"a": 15.11, "b": 5.925, "c": 5.697}, "sites": [["Sr", "8c", 0.1116, 0.0205, 0], ["Sc", "4a", 0, 0, 0.4937], ["Ga", "4b", 0.25, 0.5722, 0.0237], ["O", "4b", 0.25, 0.6593, 0.3445], ["O", "8c", 0.012, 0.7465, 0.2458], ["O", "8c", 0.1441, 0.0663, 0.472]], "relaxed_in": "r²SCAN", "starting_structure": "a calculated one from the Materials Project"}, "ground_state": {"method": "r²SCAN", "program": "our DFT code", "energy_above_hull_meV_per_atom": 0, "magnetic_order": "none"}, "notes_on_the_results": {"notes": ["The rest of the states lies in shells that aren't named, such as most elements' outer s, or in no orbital, as between the atoms. At the conduction-band bottom it is so large that the named shells are a poor description. Most metals' empty p shells aren't projected on, so their neighbours' counts and shares take in part of that weight."]}, "run_times": {"this_property": ["Our DFT code, r²SCAN single point with density of states, 2 runs (18 atoms, 5×5×5 k-mesh, 11×11×11 k-mesh for the density of states): 54 to 59 s each on 16 vCPUs (AMD EPYC).", "Of these, the runs added for the analysis of the shells used 16 vCPU-minutes.", "Of these, the runs added for the analysis of the band edges used 14 vCPU-minutes."]}}